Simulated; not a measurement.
{"formula": "SrZnTeO5", "space_group": "C2/c", "property": "band gap under pressure", "method": {"name": "r²SCAN, from cells of slightly less and more volume with the shape and atoms relaxed, at 0 K", "program": "dft", "known_error": "In our tests of r²SCAN on nine mostly stiff crystals without moments, the gap's dE/d ln V was on average 1.0 eV from the measured one and its dE/dP 7 meV per GPa, though a soft crystal's error per GPa can be many times that."}, "notes": ["The slopes leave out spin–orbit coupling, which can change them.", "The remaining notes are on the crystal's structure and ground state.", "The gap of an oxide of Zn, Cd, In or tetravalent Sn in r²SCAN is often half the real one."], "caution": "Some of these results are doubtful; see the notes after them.", "structure": {"cell": {"a": 6.773, "b": 9.397, "c": 7.418, "beta": 113.18}, "sites": [["Sr", "4e", 0, 0.334, 0.25], ["Zn", "4e", 0, 0.6911, 0.25], ["Te", "4a", 0, 0, 0], ["O", "4e", 0, 0.0655, 0.25], ["O", "8f", 0.094, 0.1902, 0.586], ["O", "8f", 0.206, 0.4464, 0.9222]], "relaxed_in": "r²SCAN", "starting_structure": "a calculated one from the Alexandria database"}, "values": {"gap_slope_with_pressure_meV_per_GPa": null, "gap_slope_with_log_volume_eV": null, "least_direct_gap_slope_with_log_volume_eV": -6.65, "hydrostatic_bulk_modulus_GPa": 79.7}, "ground_state": {"method": "r²SCAN", "program": "dft", "energy_above_hull_meV_per_atom": 5, "band_gap_eV": 2.5, "band_gap_with_spin_orbit_eV": 2.5, "magnetic_order": "none"}, "notes_on_the_results": {"notes": ["With 2% less and more volume (steps of 0.02 in ln V), and the shape and atoms relaxed, the pressure changes by +1.64 and −1.55 GPa, which is a bulk modulus of 79.7 GPa. Each 1% of volume changes a by 0.81%, b by 0.19% and c by 0.40%, and the angles too.", "The r²SCAN gap changes by +77 meV when squeezed and by −131 meV when stretched. Those make no single slope, as the top of the valence bands moves to another k-point when squeezed. The squeezed side alone gives a dE/d ln V of −3.86 eV and the stretched side −6.57, and neither counts as a result.", "The least direct gap changes by +135 meV when squeezed and by −131 meV when stretched, so its dE/d ln V is −6.65 eV and its dE/dP is 83.5 meV per GPa.", "In this method a strain lowers the structure's energy, so it is mechanically unstable, and these results are for it with its symmetry kept."]}, "run_times": {"this_property": ["r²SCAN relaxation in a fixed cell, 9 runs (16 atoms, 175 k-points): from 11 s (1 step) to 22 s (3 steps) on 16 vCPUs (AMD EPYC), summing to 2.8 min.", "r²SCAN single point with band energies, 3 runs (16 atoms, 45 k-points): from 8 s (bands at 59 k-points) to 9 s (bands at 58 k-points) on 16 vCPUs (AMD EPYC), summing to 25 s.", "Together these used 51 vCPU-minutes."]}}